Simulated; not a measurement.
{"formula": "Gd2PuO6", "space_group": "P-3m1", "property": "magnetic ground state among collinear orders", "method": {"name": "r²SCAN", "program": "dft", "known_error": "On compounds of Ce, Yb and the actinides in our tests, it told rightly whether a magnet has a net moment or is an antiferromagnet in 29 of 41, and gave moments to 30 of 43 that have no magnetic order."}, "notes": ["The moments are spins alone, and a site's is that within a sphere whose radius is about 0.4 of its atom's shortest bond.", "A label such as O1 counts that element's sites, in the structure's order.", "The values with spin–orbit coupling rest on a further run, with no atom moved and the spins started along c. All the others leave it out. A small change in an actinide's spin doesn't show that the coupling matters little.", "A partly filled 5f shell has several states in r²SCAN, and a calculation can end in one that is up to 0.1 eV per atom above the lowest, with another gap and another ranking of the magnetic orders.", "The moments on plutonium are the spins alone, without the orbital moment, which opposes the spin and is usually as large or larger. The real moments on plutonium, and their order, may be quite different, or they may vanish.", "r²SCAN puts the filled 5f levels of plutonium too high and the empty ones too low, so the real gap may be much wider than r²SCAN's, as it was by 1.5 to 2 eV in our tests of three dioxides."], "caution": "Some of these results are doubtful; see the notes after them.", "structure": {"cell": {"a": 3.873, "c": 9.04}, "sites": [["Gd", "2d", "1/3", "2/3", 0.3394], ["Pu", "1a", 0, 0, 0], ["O", "2c", 0, 0, 0.2144], ["O", "2d", "1/3", "2/3", 0.0589], ["O", "2d", "1/3", "2/3", 0.5957]], "relaxed_in": "r²SCAN", "starting_structure": "a guess, made by putting other elements into another crystal's structure, and relaxing or resizing it with learned potentials"}, "values": {"magnetic_order": "ferromagnetic", "kind_of_order_is_decided_in_this_method": false, "net_moment_μB_per_formula_unit": 16.0, "magnetisation_T": 1.59, "site_moments_μB": {"Gd": 6.86, "Pu": 1.99, "O1": -0.12, "O2": -0.07, "O3": -0.04}, "with_spin_orbit": {"sizes_of_spin_moments_μB": {"Gd": 6.82, "Pu": 1.85}, "net_spin_moment_μB_per_formula_unit": 15.87}, "without_it_on_the_same_k_points": {"sizes_of_spin_moments_μB": {"Gd": 6.86, "Pu": 1.99}, "net_spin_moment_μB_per_formula_unit": 16.0}, "list_of_orders_from_another_structure_or_filling": [{"order": "spins opposed in 2/3 of the Pu–Pu pairs at 3.87 Å, 2/3 of the Gd–Gd pairs at 3.67 Å and 1/3 of the Gd–Pu pairs at 3.80 Å", "energy_meV_per_magnetic_atom": -22}, {"order": "spins opposed in 2/3 of the Pu–Pu pairs at 3.87 Å, 2/3 of the Gd–Gd pairs at 3.67 Å and 2/3 of the Gd–Pu pairs at 3.80 Å", "energy_meV_per_magnetic_atom": -21}, {"order": "spins opposed in 2/3 of the Pu–Pu pairs at 3.87 Å, 1/3 of the Gd–Gd pairs at 3.67 Å and 2/3 of the Gd–Pu pairs at 3.80 Å", "energy_meV_per_magnetic_atom": -21}, {"order": "parallel spins", "energy_meV_per_magnetic_atom": 0}, {"order": "Gd opposed to Pu (spins opposed in none of the Pu–Pu pairs at 3.87 Å, none of the Gd–Gd pairs at 3.67 Å and all of the Gd–Pu pairs at 3.80 Å)", "energy_meV_per_magnetic_atom": 7.2}]}, "ground_state": {"method": "r²SCAN", "program": "dft", "energy_above_hull_meV_per_atom": 16}, "notes_on_the_results": {"notes": ["By their coarse meshes of k-points, the list's energies can be several meV off.", "The magnetic order is undecided, since an order that lay near or below parallel spins in rougher runs has no final run on this structure. The values are for the lowest that has one.", "This is the lowest state found from nine collinear starts. The list's distances and energies, per Gd or Pu atom, are from rougher runs with fewer k-points, on the structure to which parallel spins first relaxed. With the two compared states relaxed and with the full k-points, the best other state (spins opposed in none of the Pu–Pu pairs at 3.87 Å, all of Gd–Gd at 3.67 Å and half of Gd–Pu at 3.80 Å) lies 2.1 meV per Gd or Pu atom higher. The list leaves out further states, from −19.1 up. In the list, the states at 0 and +7.2 are metals.", "Parallel spins gain 39 meV per Gd or Pu atom by a distortion that changes the crystal's symmetry, to which an opposed order led. Much of that gain may come from another filling of the f orbitals, and not from the atoms' moves.", "A distortion to a lower symmetry strains the crystal by up to 1.4% and shifts atoms by up to 0.02 Å, which is averaged out in the structure that is given. Before that averaging, Pu has 8 O (2 at 1.94, 4 at 2.28 and 2 at 2.34 Å); Gd has 8 O at 2.30 to 2.54 Å.", "Another order, which lay 19.1 meV per Gd or Pu atom below parallel spins in the rougher runs, has no final run on this state's structure. So their lead may be smaller.", "The list is from before parallel spins gained 39 meV per Gd or Pu atom, so its differences hold much of that gain, and aren't couplings of the spins."]}}